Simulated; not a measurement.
{"material": "amorphous Hf₃₁Al₃₀La₂₀Ti₁₉ oxide", "family": "amorphous high-κ oxides", "design": {"base": "Hf", "second": "La", "second_percent": 20, "third": "Al", "third_percent": 30, "fourth": "Ti", "fourth_percent": 19, "nitrogen": 0}, "nominal_atomic_percent": {"Al": 10.91, "Hf": 11.27, "La": 7.27, "O": 63.64, "Ti": 6.91}, "method": "One cell of this glass, which learned potentials quenched from the melt and DFT then relaxed. One cell's values scatter about the glass's. Springs kept the hot anions from pairing. So fast a quench leaves more disorder than a real glass has, and the composition may really crystallise or unmix. VASP then calculated the cells in r²SCAN+rVV10 at one k-point, without spin. A cell counts as relaxed if no force is over 0.15 eV/Å. A learned potential proposes how the ions follow a strain or a field, and directions in which it slides are pinned. That can leave one cell's modulus a fifth too high. The moduli are Voigt's averages, an upper bound. Neighbours are counted within 1.32 times the cation's usual distance to its three nearest anions, and their means are over the cations. The mean bond length averages each kind of bond's median. The formation energy is from the elements' crystals and molecules, whose runs had their own cutoff and k-meshes, with no correction. The electrons' responses are plain r²SCAN's. The spectrum is of independent electrons on a finer mesh, with the empty bands raised by HSE06's shift. Tauc's line is fitted where α is 30,000 to 200,000 per cm, and no gap is given where it ends well below the cells' lowest transitions. The index is at 633 nm, from ε∞ in a finite field, with that spectrum's dispersion.", "check_against_measurements": {"summary": "Against measurements on dense films and bulk glasses of oxides and oxynitrides, this method's mean error, and its root-mean-square error in a change, were: density 1% low and 5% (45 cases); Young's modulus 18% low and 21% (29 cases); index 1% high and 3% (34 cases); dielectric constant κ 3% low and 37% (76 cases); Tauc gap 13% low and 23% (31 cases, and 1 with no value). Over amorphous materials of all sorts, they were 1% high and 2% for 50 bond lengths, and 1% high and 13% for 53 coordination numbers. No formation energy or thermal conductivity was compared.", "properties": {"density": {"bar": "met", "least_change_taken_as_resolved": "12%"}, "Young's modulus": {"bar": "missed, with an error in a change of 21% (23% among films), against a bar of 11% and 64% for predicting no change", "least_change_taken_as_resolved": "26%"}, "refractive index": {"bar": "missed, with an error in a change of 4.1% among films, against a bar of 3.5% and 19% for predicting no change", "least_change_taken_as_resolved": "7%"}, "dielectric constant κ": {"bar": "missed, with an error in a change of 37% (45% among films), against a bar of 15% and 90% for predicting no change", "least_change_taken_as_resolved": "57%"}, "Tauc gap": {"bar": "missed, with an error in a change of 23%, against a bar of 9% and 39% for predicting no change", "least_change_taken_as_resolved": "26%"}, "mean bond length": {"bar": "missed, with an error in a change of 2.7% among films, against a bar of 2% and 22% for predicting no change", "least_change_taken_as_resolved": "4%"}, "mean coordination number": {"bar": "missed, with an error in a change of 13% (15% among films), against a bar of 10% and 69% for predicting no change", "least_change_taken_as_resolved": "17%"}}}, "atoms_in_the_cell": {"Al": 11, "Hf": 12, "La": 7, "O": 65, "Ti": 7}, "density_g_per_cm3": 6.117, "youngs_modulus_gpa": 124.907, "mean_coordination": 5.595, "mean_bond_length_angstrom": 2.097, "formation_energy_ev_per_atom": -3.537, "static_dielectric_constant": 17.069, "refractive_index": 2.006, "tauc_gap_ev": 4.534, "bulk_modulus_gpa": 100.672, "shear_modulus_gpa": 48.293, "electronic_dielectric_constant": 3.898, "hse06_gap_between_levels_at_gamma_ev": 4.38, "failures": [], "structure_from_the_learned_potential": {"cubic_cell_side_angstrom": 10.91, "positions_angstrom": {"Al": [[1.632, 8.567, 3.206], [10.69, 3.806, 1.168], [5.276, 0.328, 7.102], [9.681, 10.368, 7.325], [3.722, 10.594, 4.53], [7.948, 1.811, 5.819], [2.801, 0.145, 0.932], [9.238, 3.51, 3.423], [4.391, 3.931, 4.121], [6.661, 4.019, 7.901], [3.356, 8.567, 6.081]], "Hf": [[6.32, 7.057, 4.143], [3.242, 3.36, 1.078], [7.517, 7.58, 7.3], [8.847, 5.031, 6.38], [5.192, 9.249, 1.827], [10.138, 1.014, 10.241], [3.961, 6.343, 2.292], [7.169, 9.62, 9.389], [2.563, 1.612, 8.887], [3.512, 5.457, 7.154], [8.213, 6.014, 1.871], [9.717, 8.382, 4.633]], "La": [[5.42, 6.356, 10.151], [8.685, 9.938, 1.687], [6.042, 1.531, 10.764], [1.102, 5.16, 4.219], [2.222, 8.498, 9.768], [0.729, 0.794, 3.244], [1.053, 4.885, 9.159]], "O": [[2.326, 9.866, 2.139], [9.554, 3.027, 10.876], [7.434, 5.139, 0.103], [0.568, 2.234, 9.145], [2.317, 1.634, 1.707], [2.113, 8.548, 7.318], [10.829, 9.221, 3.171], [5.521, 2.64, 4.299], [10.584, 0.372, 1.091], [1.52, 1.077, 7.119], [3.088, 6.291, 8.963], [6.901, 9.004, 2.998], [8.083, 9.645, 7.461], [7.244, 3.053, 9.249], [9.771, 4.49, 4.776], [6.727, 8.558, 5.569], [8.419, 6.998, 3.72], [4.003, 5.196, 0.614], [4.023, 1.561, 7.315], [1.367, 4.033, 0.498], [9.442, 7.004, 6.512], [7.181, 1.02, 1.948], [9.458, 1.219, 6.719], [8.51, 7.977, 9.229], [9.975, 5.539, 10.309], [8.362, 2.136, 4.172], [10.051, 5.094, 2.195], [0.533, 7.35, 4.822], [5.137, 4.744, 8.076], [2.29, 0.021, 10.131], [2.096, 6.913, 2.754], [8.628, 10.198, 4.352], [0.854, 2.847, 5.565], [5.169, 10.63, 3.59], [2.532, 9.261, 4.632], [7.812, 5.414, 8.293], [5.256, 2.901, 1.647], [2.857, 1.206, 4.61], [5.782, 0.031, 8.742], [10.562, 9.298, 6.267], [5.069, 5.493, 3.912], [6.624, 9.201, 0.347], [4.123, 7.018, 6.122], [10.103, 3.952, 7.672], [10.658, 2.765, 2.639], [8.925, 7.63, 0.95], [10.47, 10.587, 8.841], [4.378, 10.036, 6.148], [3.379, 4.009, 5.558], [6.27, 6.597, 2.013], [7.508, 3.37, 6.519], [1.445, 5.852, 6.669], [6.012, 8.043, 8.532], [0.386, 8.341, 0.057], [4.589, 7.992, 3.401], [4.109, 7.856, 0.716], [6.634, 0.634, 5.965], [0.279, 7.228, 8.652], [7.72, 4.04, 2.637], [8.254, 0.239, 10.311], [4.521, 10.858, 0.819], [7.07, 6.063, 5.916], [3.074, 4.283, 2.947], [2.363, 3.494, 7.815], [3.771, 2.478, 10.22]], "Ti": [[6.808, 10.093, 4.563], [6.627, 2.5, 2.869], [0.055, 2.32, 7.162], [0.61, 7.552, 6.873], [9.929, 7.427, 10.272], [2.661, 2.3, 6.078], [8.517, 4.338, 9.89]]}}, "structure_relaxed_by_dft": {"cubic_cell_side_angstrom": 10.912, "positions_angstrom": {"Al": [[1.633, 8.57, 3.206], [10.691, 3.798, 1.164], [5.288, 0.33, 7.096], [9.696, 10.375, 7.332], [3.719, 10.593, 4.523], [7.962, 1.812, 5.824], [2.793, 0.143, 0.934], [9.236, 3.525, 3.414], [4.393, 3.932, 4.123], [6.664, 4.019, 7.904], [3.36, 8.568, 6.081]], "Hf": [[6.304, 7.073, 4.158], [3.245, 3.352, 1.078], [7.514, 7.596, 7.303], [8.844, 5.042, 6.38], [5.186, 9.253, 1.817], [10.165, 1.012, 10.244], [3.958, 6.341, 2.294], [7.179, 9.632, 9.391], [2.573, 1.611, 8.886], [3.513, 5.453, 7.155], [8.195, 6.023, 1.885], [9.708, 8.388, 4.646]], "La": [[5.4, 6.354, 10.157], [8.698, 9.918, 1.681], [6.052, 1.51, 10.785], [1.106, 5.151, 4.222], [2.183, 8.499, 9.753], [0.723, 0.788, 3.248], [1.051, 4.88, 9.159]], "O": [[2.335, 9.867, 2.146], [9.558, 3.013, 10.879], [7.425, 5.142, 0.113], [0.585, 2.241, 9.144], [2.312, 1.632, 1.712], [2.109, 8.549, 7.312], [10.841, 9.222, 3.185], [5.52, 2.642, 4.314], [10.607, 0.362, 1.088], [1.526, 1.086, 7.116], [3.08, 6.296, 8.964], [6.893, 9.0, 2.999], [8.099, 9.654, 7.475], [7.239, 3.055, 9.259], [9.768, 4.499, 4.775], [6.75, 8.585, 5.565], [8.409, 7.005, 3.724], [3.997, 5.189, 0.616], [4.021, 1.551, 7.309], [1.366, 4.028, 0.49], [9.439, 7.019, 6.521], [7.189, 1.011, 1.958], [9.466, 1.213, 6.722], [8.513, 7.985, 9.231], [9.97, 5.526, 10.311], [8.372, 2.15, 4.177], [10.022, 5.073, 2.19], [0.513, 7.338, 4.833], [5.144, 4.756, 8.079], [2.287, 0.021, 10.132], [2.091, 6.913, 2.77], [8.641, 10.206, 4.317], [0.857, 2.843, 5.556], [5.167, 10.63, 3.585], [2.53, 9.259, 4.635], [7.821, 5.402, 8.304], [5.257, 2.897, 1.658], [2.856, 1.203, 4.61], [5.792, 0.04, 8.741], [10.563, 9.31, 6.259], [5.078, 5.49, 3.905], [6.629, 9.243, 0.354], [4.13, 7.017, 6.112], [10.125, 3.962, 7.645], [10.665, 2.769, 2.643], [8.906, 7.613, 0.932], [10.506, 10.584, 8.84], [4.379, 10.04, 6.148], [3.372, 4.02, 5.553], [6.251, 6.616, 2.015], [7.526, 3.371, 6.528], [1.453, 5.856, 6.67], [6.014, 8.056, 8.546], [0.372, 8.325, 0.08], [4.578, 7.998, 3.401], [4.099, 7.856, 0.712], [6.647, 0.636, 5.971], [0.265, 7.226, 8.658], [7.703, 4.046, 2.642], [8.284, 0.239, 10.304], [4.512, 10.867, 0.818], [7.067, 6.077, 5.93], [3.076, 4.277, 2.947], [2.383, 3.499, 7.814], [3.776, 2.469, 10.226]], "Ti": [[6.819, 10.108, 4.538], [6.627, 2.496, 2.884], [0.062, 2.324, 7.158], [0.607, 7.541, 6.866], [9.928, 7.413, 10.262], [2.664, 2.301, 6.074], [8.503, 4.333, 9.906]]}}, "run_times": ["melt and quench on the learned potential PET-MAD-S 1.6 (with VASP's single points, to correct its pressure), 6 runs (99 to 102 atoms): 4,678 to 15,203 s each on 4 vCPUs (AMD EPYC, Intel Xeon).", "r²SCAN+rVV10 relaxation in VASP, 6 runs (99 to 102 atoms): 921 to 4,287 s each on 16 vCPUs (AMD EPYC, Intel Xeon).", "r²SCAN response to a field in VASP, 4 runs (99 to 102 atoms): 1,393 to 4,029 s each on 16 vCPUs (AMD EPYC, Intel Xeon).", "r²SCAN+rVV10 force constants in VASP, 4 runs (99 to 102 atoms): 957 to 3,859 s each on 16 vCPUs (AMD EPYC, Intel Xeon).", "r²SCAN+rVV10 elastic constants in VASP, 6 runs (99 to 102 atoms): 1,382 to 5,071 s each on 16 vCPUs (AMD EPYC, Intel Xeon).", "HSE06 levels in VASP, 4 runs (99 to 102 atoms): 281 to 685 s each on 16 vCPUs (AMD EPYC, Intel Xeon).", "r²SCAN optical spectrum in VASP, 4 runs (99 to 102 atoms): 674 to 1,563 s each on 16 vCPUs (AMD EPYC, Intel Xeon)."]}